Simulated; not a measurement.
{"formula": "Na3CrRh2Se6", "space_group": "C2/m", "property": "refractive index and optical absorption", "method": {"name": "r²SCAN by independent particles, moved to HSE06's gap, without excitons, local fields, phonons or spin–orbit coupling", "program": "dft", "known_error": "We have no test on magnets, and in our tests on 54 other crystals with direct gaps over 1.2 eV, it missed the refractive index measured below the gap by 3% on average."}, "notes": ["In a magnet one shift for all transitions is crude, and those within an ion's own shell, which colour many such crystals, are missing.", "HSE06 can open a false gap in a magnetic chalcogenide, pnictide or intermetallic compound of V, Cr, Fe, Co or Ni that is really a metal, or make a real gap far too wide: in one of our tests three times the measured one.", "The onsets share the error of HSE06's gap. In our tests on 44 magnetic insulators of 3d metals, HSE06 missed the measured gap, mostly an edge of absorption, by 0.7 eV on average, and was usually too wide.", "The remaining notes are on the crystal's structure and ground state.", "r²SCAN can choose the wrong magnetic order, or give one to a crystal that really has none."], "caution": "The crystal's structure or ground state is in some doubt; see the notes after the results.", "structure": {"cell": {"a": 6.511, "b": 11.276, "c": 7.034, "beta": 107.96}, "sites": [["Na", "2a", 0, 0, 0], ["Na", "4g", 0, 0.3329, 0], ["Cr", "2d", 0, 0.5, 0.5], ["Rh", "4h", 0, 0.1666, 0.5], ["Se", "4i", 0.2279, 0, 0.6964], ["Se", "8j", 0.234, 0.3312, 0.6959]], "relaxed_in": "r²SCAN", "starting_structure": "a calculated one from the Alexandria database"}, "values": {"refractive_index_at_long_wavelengths": 3.09, "electronic_permittivity": 9.56, "refractive_index_at_589_nm": 4.37, "refractive_index_at_589_nm_by_polarisation": {"perpendicular to the ab plane": 3.61, "at 13° from a": 4.63, "at 13° from b": 4.78}, "birefringence_at_long_wavelengths": 0.518, "birefringence_at_589_nm": 1.163, "abbe_number": null, "onset_of_direct_absorption_at_1_per_μm_eV": 1.94, "onset_above_band_gap_eV": 0.24, "onset_of_direct_absorption_at_10_per_μm_eV": 2.08, "direct_absorption_at_589_nm_per_μm": 13, "efficiency_of_an_ideal_solar_cell_0.5_μm_thick_by_direct_absorption_percent": 20.9}, "ground_state": {"method": "r²SCAN", "program": "dft", "energy_above_hull_meV_per_atom": 21, "magnetic_order": "antiferromagnetic"}, "notes_on_the_results": {"notes": ["Every transition is moved up by 0.59 eV, which makes the least direct gap 1.86 eV, as in HSE06. The band gap in HSE06 is 1.71 eV, and without phonons nothing is absorbed between the two.", "The transition across r²SCAN's least direct gap is weak: its Kane energy 2|p|²/m is 0.05 eV, as a mean over polarisations. The first transition at that point whose mean Kane energy is 1 eV or more lies 0.89 eV higher.", "The polarisations' onsets lie close together: their spread, from where one reaches 1 per μm to where all do, is 0.04 eV.", "Up to 9 eV, the mean ε₂, smoothed by 0.1 eV, has peaks of 15 at 3.1 eV and 8.7 at 4.2 eV.", "Light of 589 nm lies above the direct gap, so the index there is the real part of a complex one, which we haven't tested and which can change fast with the wavelength. The mean index doesn't rise from 656 nm to 486, where it is 3.87 and 3.84, so it has no Abbe number.", "Sunlight (AM1.5G) offers 22.2 mA/cm² above the band gap of 1.71 eV, of which a film 500 nm thick on a mirror, with no reflection at its front, absorbs 16.2 by direct transitions. With only the radiative loss of a perfect absorber with that gap, a film's efficiency would be 20.9%.", "The remaining notes are on the crystal's structure and ground state.", "Without a U, the gap in r²SCAN of a compound with moments on an open d shell can be several times too narrow."]}, "run_times": {"this_property": ["HSE06 single point with band energies (24 atoms, 18 k-points, bands at 15 k-points, spin-polarised): 2.9 min on 32 vCPUs (Intel Xeon).", "r²SCAN single point with independent-particle optics (24 atoms, 90 k-points, 295 bands, k·p interpolation between the k-points, spin-polarised): 6.7 min on 16 vCPUs (Intel Xeon).", "r²SCAN single point with independent-particle optics (24 atoms, 90 k-points, 1 k-point for the optics, 64 empty bands, spin-polarised): 2.0 min on 16 vCPUs (Intel Xeon).", "Together these used 3.9 vCPU-hours."]}}